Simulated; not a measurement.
{"formula": "FeOCl", "space_group": "Pmmn", "property": "the elastic constants, and the bulk, shear and Young's moduli", "method": {"name": "small strains, starting from the crystal as relaxed in r²SCAN", "program": "our DFT code", "run_in": "r²SCAN", "as_run": ["Our DFT code strained the relaxed crystal, in r²SCAN."], "by_quantity": ["bulk modulus: r²SCAN, Hill's mean"], "in_general": "The cell is strained slightly along each independent direction, its atoms are relaxed, and the elastic constants are read from the stresses, in the ground state's own method and magnetic order. The moduli are Hill's means for a dense polycrystal at 0 K. They say how a perfect crystal gives at first, and nothing of when it yields or breaks. Our DFT code, VASP or ABINIT gives the forces and stresses, and our own scripts fit the constants to them. Outside our DFT code they also relax the atoms, and they correct VASP's stress for its cutoff."}, "notes": ["Our DFT code strained the relaxed crystal, in r²SCAN."], "caution": "Some of these results are doubtful; see the notes after them.", "values": {"bulk_modulus_in_GPa": 32, "shear_modulus_in_GPa": 20, "Young's_modulus_in_GPa": 50}, "structure": {"origin_choice": 2, "cell": {"a": 3.326, "b": 3.736, "c": 8.153}, "sites": [["Fe", "2a", 0.25, 0.25, 0.1122], ["O", "2b", 0.25, 0.75, 0.0462], ["Cl", "2b", 0.25, 0.75, 0.6806]], "relaxed_in": "r²SCAN", "starting_structure": "a measured one from the Crystallography Open Database"}, "notes_on_the_results": {"notes": ["Elastic constants in GPa (atoms relaxed under strains of about 1%, x along a and y in the plane of a and b, averaged over magnetic domains): C₁₁ = 145, C₁₂ = 52.1, C₁₃ = 7.1, C₂₂ = 140, C₂₃ = 6.1, C₃₃ = 16.7, C₄₄ = 6.1, C₅₅ = 7.3, C₆₆ = 54.2.", "A polycrystal, by Hill's mean: bulk modulus 31.9 GPa, shear modulus 20.4 GPa, Young's modulus 50.5 GPa, Poisson's ratio 0.24. The crystal is so anisotropic that the mean is only a rough guide, since Reuss's and Voigt's bounds put the bulk modulus between 15.7 and 48.0 GPa and the shear modulus between 11.6 and 29.3 GPa."]}, "run_times": {"this_calculation": ["Our DFT code, r²SCAN relaxation in a fixed cell for the elastic constants, 9 runs (12 atoms, 96 k-points, spin-polarised): from 9 s (1 step) to 47 s (6 steps) on 16 vCPUs, summing to 3.9 min."]}}